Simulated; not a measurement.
{"formula": "CoIr5Ga6", "space_group": "Cmmm", "property": "orbital make-up of the electronic states", "method": {"name": "r²SCAN, with Löwdin's projections of the states", "program": "our DFT code", "known_error": "In our tests on 61 crystals, our DFT code and VASP agreed within 0.05 eV on a centre and 1 point on a share nine times in ten, but another choice of orbitals often changes a share by 10 to 60% of itself, and typically moves a centre by 0.1 eV, or by 0.3 for an early metal's d and 0.7 for a metal's p."}, "notes": ["Our DFT code projects the states on free atoms' orbitals, made orthogonal by Löwdin's method, and our own script averages over energy, so counts and shares are approximate.", "A shell's centre is the mean energy of the middle 80% of its filled states, over all its element's atoms, and its marks are the means around their 10% and 90% points. Its count includes its share of the bonds, so a formally empty shell has one too.", "Energies are from the Fermi level, and states are counted down to −12 eV, or −17 for Ga 4s and Ga 4p. A shell may have gaps between its marks, so its centre is a mean and needn't be a level. Weight in a distant band can pull a mark far out, and the centre too.", "Densities of states are of both spins, and are converged to about 5%, except beside narrow peaks and in dips. Those at the Fermi level are averaged over about 0.1 eV, so beside a steep edge they take in its tail.", "The rest of the states lies in shells that aren't named, such as most elements' outer s, or in no orbital, as between the atoms. Most metals' empty p shells aren't projected on, so their neighbours' counts and shares take in part of that weight.", "These states are calculated without spin–orbit coupling, which would split Ir 5d.", "The remaining notes are on the crystal's structure and ground state.", "r²SCAN puts the magnetic metals Cr, Fe and Co too low in energy beside many of their compounds, so one that has been made can seem unstable, most of all where that element is among its competing phases.", "r²SCAN can give a metal moments that are too large, or that the real one lacks, and can choose the wrong order."], "caution": "The crystal's structure or ground state is in some doubt; see the notes after the results.", "values": {"filled_shells": {"Co 3d": {"electrons_per_atom": 7.9, "centre_eV": -2.16, "lower_mark_eV": -4.2, "upper_mark_eV": -1.0}, "Ir 5d": {"electrons_per_atom": 8.1, "centre_eV": -3.53, "lower_mark_eV": -6.4, "upper_mark_eV": -1.6}, "Ga 4s": {"electrons_per_atom": 1.0, "centre_eV": -8.52, "lower_mark_eV": -11.2, "upper_mark_eV": -4.7}, "Ga 4p": {"electrons_per_atom": 2.2, "centre_eV": -5.33, "lower_mark_eV": -9.7, "upper_mark_eV": -1.8}}, "states_at_the_fermi_level_per_eV_per_atom": 0.24, "mean_states_per_eV_per_atom_in_ranges_from_the_fermi_level": {"−1.5 to 0 eV": 0.4, "−0.3 to 0 eV": 0.23, "0 to 0.3 eV": 0.26, "0 to 1.5 eV": 0.44}, "shares_at_the_fermi_level_percent": {"Ir 5d": 50, "Ga 4p": 21, "Ga 4s": 11, "Co 3d": 10, "the rest": 9}, "states_at_the_fermi_level_per_eV_per_atom_of_its_element": {"Co 3d": 0.28, "Ir 5d": 0.29, "Ga 4s": 0.051, "Ga 4p": 0.1}}, "structure": {"cell": {"a": 4.265, "b": 12.803, "c": 5.97}, "sites": [["Co", "2a", 0, 0, 0], ["Ir", "2d", 0, 0, 0.5], ["Ir", "4i", 0, 0.3338, 0], ["Ir", "4j", 0, 0.3321, 0.5], ["Ga", "4l", 0, 0.5, 0.2411], ["Ga", "8n", 0, 0.163, 0.2445]], "relaxed_in": "r²SCAN", "starting_structure": "a calculated one from the Alexandria database"}, "ground_state": {"method": "r²SCAN", "program": "our DFT code", "energy_above_hull_meV_per_atom": 25, "magnetic_order": "ferromagnetic", "kind_of_order_is_decided_in_this_method": false}, "notes_on_the_results": {"notes": ["Within 1.5 eV of the Fermi level the density of states, per eV and atom and averaged over about 0.1 eV, is highest (0.82) at the lower end of that range. Within 1.5 eV of the Fermi level it is lowest (0.23) at −0.10 eV.", "The remaining notes are on the crystal's structure and ground state.", "The magnetic order is undecided, since the lowest states are too close to rank with confidence."]}, "run_times": {"this_property": ["Our DFT code, r²SCAN single point with density of states (12 atoms, 486 k-points, 2,816-point k-mesh for the density of states, spin-polarised): 1.9 min on 16 vCPUs (AMD EPYC)."]}}